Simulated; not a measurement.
{"formula": "SrLa2Al2O7", "space_group": "I4/mmm", "property": "point defect", "of": {"defect": "N on O's site", "site": ["O", "4e", 0, 0, 0.2992]}, "method": {"name": "HSE06 supercell at one k-point, with the atoms held where r²SCAN left them after a search in PBEsol, and corrected for its size", "program": "VASP 6.6.1, with our DFT code for the band gap and the permittivities, and pydefect 0.10.1 for the correction"}, "notes": ["The remaining notes are on the crystal's structure and ground state.", "The gap in r²SCAN is typically 20 to 30% too narrow, by our tests."], "caution": "Some of these results are doubtful; see the notes after them.", "structure": {"cell": {"a": 3.751, "c": 20.582}, "sites": [["Sr", "2a", 0, 0, 0], ["La", "4e", 0, 0, 0.1801], ["Al", "4e", 0, 0, 0.4107], ["O", "2b", 0, 0, 0.5], ["O", "4e", 0, 0, 0.2992], ["O", "8g", 0, 0.5, 0.099]], "relaxed_in": "r²SCAN", "starting_structure": "a calculated one from the Materials Project"}, "values": {"host_band_gap_eV": 4.38, "stable_charges": [3, 0, -1], "further_charges_may_be_stable": true, "transition_levels": [{"charges": "+3/0", "above_valence_band_eV": 1.1, "below_conduction_band_eV": 3.28}, {"charges": "0/-1", "above_valence_band_eV": 1.81, "below_conduction_band_eV": 2.57}]}, "ground_state": {"method": "r²SCAN", "program": "our DFT code", "energy_above_hull_meV_per_atom": 8, "magnetic_order": "none"}, "notes_on_the_results": {"notes": ["Charges from +3 to −1 were calculated, in a supercell of 108 atoms whose images lie 11.3 Å apart. There, at one mean-value k-point, away from Γ, VASP relaxed 23 defect structures with PBEsol, and then, with r²SCAN, the best at each charge that the defect held. A relaxation stops, often at its first step in the second functional, once it is predicted to gain under 4 meV more in the first or 8 meV in the second, and that gain is counted. One that runs out of steps may have up to 50 meV left. The size correction (after Kumagai and Oba) uses a static permittivity of 20 to 26 by axis. Of three sites it is on the one that is lowest at a charge of −1, by 0.38 and 0.77 eV in PBEsol. Its other charges were started only there, and on another site its levels may differ.", "VASP then ran HSE06 on five of the defect's structures and on the perfect cell, with the atoms held. Those are the states that were stable in r²SCAN or might become so, and the hybrid hasn't tested any other charge. The valence-band top is the perfect cell's highest level, moved by r²SCAN's step from its k-point to the true top, and the gap of 4.4 eV is HSE06's by our DFT code.", "As the Fermi level rises through the gap, the defect's charge goes from +3 to 0, then −1. (+3/0) lies 1.10 eV above the valence-band top and 3.28 eV below the conduction-band bottom. It takes more than one electron at once (negative U), and there the charge +2 lies 0.08 eV higher and +1 lies 0.29 eV higher. (0/−1) lies 1.81 eV above the valence-band top and 2.57 eV below the conduction-band bottom.", "Counting from the valence-band top, the study from r²SCAN's energies, in the same gap, has (+3/0) at 1.02 eV; (0/−1) at 1.89 eV.", "At a charge of −1, it has 1 Al at 2.19 Å and 5 La at 2.43 to 2.64 Å, where O had 1 Al at 2.29 Å and 5 La at 2.45 to 2.69 Å. At a charge of 0, with one unpaired electron and 69% of the atoms' spin on one N, it has 5 La at 2.34 to 2.71 Å and 1 Al at 2.52 Å, where O had 1 Al at 2.29 Å and 5 La at 2.45 to 2.69 Å. At a charge of +3, with two unpaired electrons and 84% of the atoms' spin on one N and one O, it has 1 O at 1.27 Å and 3 La at 2.59 Å, where O had 1 Al at 2.29 Å and 5 La at 2.45 to 2.69 Å (of which 2 La are now 3.22 Å away and 1 Al is now 2.55 Å away), and lies 0.4 Å off the site, and one O atom has moved 2.6 Å towards the defect's site.", "At a charge of +3, HSE06 leaves a force of 1.3 eV/Å, net of any in the perfect cell, on an atom, so that state might gain up to some tenths of an eV by relaxing.", "Much of the conduction-band bottom lies on La, whose 4f levels r²SCAN misplaces, so the defect's levels are less sure than usual.", "No charge more positive than +3 was calculated, though it may reach one, so a level may be missing. Each charge's spin was chosen at a k-point that splits degenerate levels, and in PBEsol unless another came close there, so a higher one may be the true one. Only the nearest neighbours are listed, so longer bonds may be left out.", "HSE06 often makes so wide a gap too narrow, by a few tenths of an eV or, in the widest, by over 2 eV, so levels may lie further from one edge or both than is given, and one just inside the true gap may be missed."], "on_the_method": {"known_error": "Only two deep acceptors' levels were checked, which were 0.06 and 0.13 eV deeper than measured."}}, "run_times": {"this_property": ["Our DFT code, r²SCAN single point (12 atoms, 72 k-points): 7 s on 4 vCPUs (Intel Xeon Platinum 8488C).", "Our DFT code, HSE06 single point with band energies (12 atoms, 49 k-points, bands at 4 k-points): 49 s on 16 vCPUs (AMD EPYC).", "Our DFT code, r²SCAN single point with band energies (12 atoms, 144 k-points, bands at 4 k-points): 8 s on 4 vCPUs (Intel Xeon).", "Our DFT code, r²SCAN DFPT Γ-point phonons, permittivity and Born charges with their ground state (12 atoms, 72 k-points, further k-points of its own for the field's response): 82 s on 4 vCPUs (Intel Xeon Platinum 8124M).", "pydefect, finite-size charge corrections, 30 runs: 2 to 4 s each on 4 vCPUs, summing to 74 s.", "Its runs, timed or not, include those on the perfect crystal, and the semilocal search for the defect's structures."]}}